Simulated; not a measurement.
{"formula": "Ce3AlVS7", "space_group": "P6_3", "property": "lattice thermal conductivity", "of": {"temperature_K": 600}, "method": {"name": "the phonons' Boltzmann equation with three-phonon, four-phonon and isotope scattering but none by spins, and wave-like tunnelling between branches, on forces from r²SCAN", "program": "The DFT code, phono3py 4.13 and FourPhonon 1.3, with our own scripts for the force constants", "known_error": "In our test of r²SCAN near 300 K on 44 crystals that are bonded in three dimensions, it lay typically 13% above single crystals' measured values and 50% above polycrystals', and one in ten was off by a factor of 2. None of those was a metal or a magnet, or held hydrogen."}, "notes": ["The crystal is taken as perfectly ordered, and any mixing of its elements on one kind of site, as in a solid solution, would usually lower the conductivity, and greatly if their masses differ widely.", "The conductivity is a mean over directions, for the perfect lattice as it is at 0 K, whether or not that survives to this temperature.", "The force constants were fitted to the forces in 58 randomly displaced supercells, with Born charges found by perturbation theory with PBEsol+U, on the crystal as relaxed in that, with a U of 4 eV on Ce and 2.4 eV on V.", "The forces are those of the antiferromagnetic state that was calculated, at 0 K. Heat that the spins carry is left out, and so is their scattering of phonons. That scattering would lower the lattice's part, above all where the spins are disordered. In our test at 300 K, MnF₂, MnO and MnTe, and NiO and Fe₂O₃ with a U, came out at 0.7 to 1.4 times their measured conductivities, but Cr₂O₃ at 3.4 times.", "The strongest bonds set the cubic forces' share, which says little of a loosely held atom.", "The carriers' medians are weighted by the heat that each mode carries, and that of the free path needn't be the product of the other two. These medians follow whichever modes still carry the heat, so more scattering can raise them.", "Branches are counted from the lowest at each wavevector.", "The phonons' mesh has 225 wavevectors, and a listed mode's share of the heat is that of all its equivalent wavevectors together. The modes nearest Γ also stand for the longer waves that the mesh misses, so their shares, and those of the lowest frequencies, depend on the mesh.", "Tunnelling between branches is in the conductivity, and is left out of the shares of the heat and of the medians.", "An element's sites are numbered in the order in which the structure lists them.", "The heat capacity and the diffusivity too are the vibrations' alone.", "Wavevectors q are in the reciprocal axes of the conventional cell.", "The remaining notes are on the crystal's structure and ground state.", "r²SCAN leaves the 4f electron of trivalent Ce at the Fermi level, which can make an insulator a metal. A partly filled 4f shell has several states in r²SCAN, and a calculation can end in one that is up to 0.1 eV per atom above the lowest.", "r²SCAN can choose the wrong magnetic order, or give one to a crystal that really has none."], "caution": "Some of these results are doubtful; see the notes after them.", "structure": {"cell": {"a": 10.044, "c": 6.147}, "sites": [["Ce", "6c", 0.1476, 0.3757, 0], ["Al", "2b", "1/3", "2/3", 0.4222], ["V", "2a", 0, 0, 0.3179], ["S", "2b", "1/3", "2/3", 0.7843], ["S", "6c", 0.0928, 0.2293, 0.5703], ["S", "6c", 0.0981, 0.5768, 0.2774]], "relaxed_in": "r²SCAN", "starting_structure": "a calculated one from the Materials Project"}, "values": {"conductivity_W_per_m_K": 1.1, "conductivity_by_axis_W_per_m_K": {"a": 0.89, "b": 0.89, "c": 1.4}, "isotopically_pure_conductivity_W_per_m_K": 1.1, "conductivity_in_100_nm_grains_W_per_m_K": 0.91, "conductivity_by_axis_within_one_100_nm_grain_W_per_m_K": {"a": 0.75, "b": 0.75, "c": 1.2}, "frequency_below_which_heat_is_carried_in_100_nm_grains_cm-1": {"50%": 45, "90%": 149}, "percent_of_heat_by_the_lowest_three_branches_in_100_nm_grains": 62, "lattice_thermal_diffusivity_mm2_per_s": 0.59, "isochoric_heat_capacity_MJ_per_m3_K": 1.8, "heat_carriers": {"median_free_path_nm": 15, "median_speed_km_per_s": 2.2, "median_lifetime_ps": 5.9, "percent_of_heat_capacity_that_carries_half_the_heat": 0.54}, "frequency_below_which_heat_is_carried_cm-1": {"50%": 38, "90%": 130}, "percent_of_heat_by_frequency_cm-1": {"0 to 40": 55, "40 to 60": 16, "60 to 80": 9, "80 to 100": 4, "100 to 120": 4, "120 to 140": 3, "140 to 160": 3, "160 to 180": 2, "over 180": 4}, "percent_of_heat_by_branch": {"1": 27, "2": 24, "3": 18, "4": 3, "5": 2, "6": 2, "7 to 72": 24}, "modes_that_carry_the_most_heat": [{"branch": 1, "at": "q = (1/5, 0, 0)", "equivalent_wavevectors": 6, "frequency_cm-1": 21, "speed_km_per_s": 2.7, "lifetime_ps": 18, "percent_of_heat": 6.6}, {"branch": 2, "at": "q = (1/5, 0, 1/9)", "equivalent_wavevectors": 12, "frequency_cm-1": 27, "speed_km_per_s": 2.6, "lifetime_ps": 11, "percent_of_heat": 5.9}, {"branch": 1, "at": "q = (1/5, 0, 1/9)", "equivalent_wavevectors": 12, "frequency_cm-1": 22, "speed_km_per_s": 2.2, "lifetime_ps": 15, "percent_of_heat": 5.8}, {"branch": 2, "at": "q = (1/5, 0, 0)", "equivalent_wavevectors": 6, "frequency_cm-1": 23, "speed_km_per_s": 2.8, "lifetime_ps": 15, "percent_of_heat": 5.8}, {"branch": 3, "at": "q = (1/5, 0, 0)", "equivalent_wavevectors": 6, "frequency_cm-1": 35, "speed_km_per_s": 3.7, "lifetime_ps": 8.5, "percent_of_heat": 5.8}, {"branch": 3, "at": "q = (0, 0, 1/9)", "equivalent_wavevectors": 2, "frequency_cm-1": 26, "speed_km_per_s": 4.2, "lifetime_ps": 24, "percent_of_heat": 5.7}, {"branch": 3, "at": "q = (1/5, 0, 1/9)", "equivalent_wavevectors": 12, "frequency_cm-1": 45, "speed_km_per_s": 3.3, "lifetime_ps": 4.6, "percent_of_heat": 4.1}, {"branch": 1, "at": "q = (1/5, 0, 2/9)", "equivalent_wavevectors": 12, "frequency_cm-1": 33, "speed_km_per_s": 2.5, "lifetime_ps": 8.4, "percent_of_heat": 3.2}], "heat_capacity_weighted_anharmonic_linewidth_percent_of_frequency": 3.6, "cubic_forces_at_classical_thermal_displacements_percent_of_harmonic": 25, "four_phonon_percent_of_heat_carrying_phonons_scattering": 8, "tunnelling_percent_of_conductivity": 25}, "ground_state": {"method": "r²SCAN", "program": "dft", "energy_above_hull_meV_per_atom": 0, "magnetic_order": "antiferromagnetic", "kind_of_order_is_decided_in_this_method": false}, "notes_on_the_results": {"notes": ["The conductivity would be 7% higher without four-phonon scattering, and 1% higher in the relaxation-time approximation.", "Our own correction for the longest sound waves, which phono3py's mesh samples poorly, gives 13% of the conductivity.", "The grains' walls are taken to scatter every phonon. The conductivity in grains includes 0.26 W/(m K) of tunnelling, which was calculated again with the walls' scattering added to the modes' widths. The values by axis within one grain include tunnelling.", "Tunnelling isn't calculated again for the mean values without four-phonon scattering and with one isotope of each element, but is held at 0.26 W/(m K).", "By the fitted force constants, the lowest optical mode at Γ is 47 cm⁻¹, moving the atoms mostly perpendicular to c, with 87% of its kinetic energy on Ce and 13% on S; and the lowest mode of the waves that double the cell, at M, is 41 cm⁻¹, moving the atoms mostly perpendicular to c, with 79% of its kinetic energy on Ce and 19% on S (11% on S3). A mode can be low because its atoms are heavy, so these shares needn't show which atom is held most loosely.", "The fitted force constants give no imaginary phonon.", "Its stability wasn't tested further by a spectrum from frozen waves.", "The remaining notes are on the crystal's structure and ground state.", "The magnetic order is undecided, since the lowest states are too close to rank with confidence.", "Beside the open 4f shell of trivalent Ce, the gap in r²SCAN usually opens at the 4f levels, and one of this size was typically a third of HSE06's in our tests."]}, "run_times": {"this_property": ["Drawing of randomly displaced supercells: 2 s on 4 vCPUs (AMD EPYC).", "r²SCAN single point, 62 runs (spin-polarised): from 93 s (72 atoms, 3 k-points) to 31 min (120 atoms, 12 k-points) on 16 vCPUs, summing to 6.0 h.", "PBEsol+U single point, 4 runs (24 atoms, spin-polarised): from 24 s (9 k-points, light settings) to 12 min (24 k-points) on 4 vCPUs (AMD EPYC), summing to 14 min.", "PBEsol+U single point (24 atoms, 72 k-points, spin-polarised): 2.3 min on 16 vCPUs (AMD EPYC).", "PBEsol+U search for the lowest filling of the orbitals, 2 runs (24 atoms, 9 k-points, spin-polarised, light settings): 55 s to 2.5 min each on 4 vCPUs (AMD EPYC).", "PBEsol+U relaxation (24 atoms, 24 k-points, spin-polarised, 7 steps): 4.6 min on 16 vCPUs (AMD EPYC).", "PBEsol+U single point with band energies, 3 runs (24 atoms, 72 k-points, spin-polarised): from 54 s (bands at 31 k-points) to 80 s (bands at 18 k-points) on 16 vCPUs (AMD EPYC), summing to 3.3 min.", "PBEsol+U DFPT permittivity and Born charges with their ground state (24 atoms, 36 k-points, 6×6×6 k-mesh for the field's response in a reduced basis, spin-polarised): 10 min on 32 vCPUs (Intel Xeon).", "phono3py and FourPhonon, phonon Boltzmann transport with three-phonon scattering and randomly sampled four-phonon processes, after a fit of force constants to given forces (24 atoms, 225 three-phonon q-points): 2.7 min on 16 vCPUs (AMD EPYC).", "Together these used 107 vCPU-hours."]}}